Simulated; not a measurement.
{"property": "core-level binding energies and their shifts (XPS)", "surface": "bare CoSi₂(111), ending in a Si–Co–Si trilayer", "species": "PCl3 (phosphorus trichloride), adsorbed whole. Its P is bonded to 1 Co of the surface.", "structure_from": "r²SCAN+rVV10 in our DFT code relaxed it, after a search with a learned potential. It's the lowest structure found in which the adsorbate stays whole, but the search also met a lower product of a reaction. In that functional it lies at -1.71 eV from the clean slab and the free adsorbate.", "series": ["Core levels after adsorption of the compounds MCl3 on bare CoSi₂(111), ending in a Si–Co–Si trilayer, changing the central atom M", "Core levels after adsorption of PCl3 on bare silicides and aluminides, changing the compound"], "slab": "The slab was cut from the bulk crystal, with 3 Si–Co–Si trilayers. The lowest is held at the bulk's places. Here its cell has 54 Si, 27 Co, P and 3 Cl in all, on 1.10 nm², which makes 0.91 of the added species per nm².", "definition": "A binding energy is the energy that takes one electron out of that atom's core shell, with the other electrons relaxed and the nuclei held, as in the main line of an X-ray photoelectron spectrum (XPS). It counts from the Fermi level. For a shift from a gas, the clean face's work function is added. A shift is this line less the other, so that a positive one is a higher binding energy. Its initial-state part is the change in the depth of the shell's Kohn–Sham level without a hole, and its final-state part is the rest, which is negative where the hole is better screened. Satellites, multiplets and vibrations are left out.", "method": "Plane-wave PAW DFT in VASP 6.6.1, in r²SCAN, RPBE and PBEsol, all on that one structure, with a cutoff of 450 eV, real-space projectors, Gaussian smearing of 0.15 eV, a shifted 3×3 mesh, and the Coulomb kernel cut off across the vacuum. The PAW files are Si_GW, Co, P_GW and Cl_GW. Each energy is the difference of two self-consistent total energies, with and without the hole (ΔSCF). The hole is spherical and has no spin, and the rest of the core is frozen. The runs have no spin. The electron goes to the Fermi level. Our own classical correction, for a charge and its mirror image with the calculated dipole, takes out the repulsion of the hole's periodic images. Charges are Bader's, from critic2, and count the hole's own. They're only a rough guide to a shift, since a hole makes its atom's basin swell, and the border between two atoms of one element moves easily. So a species' gain of Bader electrons overstates what the hole draws from the slab, most of all where its atom is bonded to the surface. A bond here is a distance within about 0.4 Å of the sum of two covalent radii.", "scale": "The calculation gives only differences, so each functional is made to match one measured line of each element, which no shift depends on: P 2p3/2 at 137.04 eV in PH3 gas (our estimate from the 136.87 eV of Perry et al., 1974, on a later calibration); Cl 2p3/2 at 207.39 eV in HCl gas (as given by Beach, 1985); Co 2p3/2 at 778.06 eV from the Fermi level in CoTe₂ (as given by Shelke et al., 2025); Si 2p3/2 at 107.1 eV in SiH4 gas (our estimate from the 107.3 eV that Ozaki et al., 2016 give for Si 2p, which we take for the doublet's centre).", "known_errors": "Our lab check was on faces of metals, clean and with atoms or small molecules. r²SCAN missed 19 measured shifts of the substrate's own top atoms by 0.07 eV on average, or 20% of their mean size (RPBE by 0.06 eV and PBEsol by 0.06 eV), and by 0.1 at most, and had the right sign in 15 of the 15 of 0.2 eV or more. It missed 34 binding energies by 0.20 eV on average, or 0.05% (RPBE by 0.26 eV and PBEsol by 0.27 eV), and by 0.7 at most. In a change of those from one species or surface to another it missed by 0.29 eV, or 23% of the changes' mean size. That met our own marks. It had no case like this one, with such a species on this sort of substrate, so these values' errors may be larger. The scale of Co is set in a metallic crystal, and carries over to other materials less well. On such scales r²SCAN's binding energies of gases were off from measurements by -0.1 to +0.1 eV for Sn, -1.2 to -0.3 eV for Ti, -1.1 to -0.3 eV for Cr, +0.3 to +0.4 eV for Fe and +0.2 to +0.9 eV for Co (at most 0.3%), and no other element was tested. A distance between such a line and another element's has that error too, and shifts between like compounds should be surer. On the molecules by which we chose the PAW files, r²SCAN's shifts differed on average from those of all-electron PySCF, whose whole core relaxes, by 0.25 eV for P (7%; 6 molecules; 0.10 eV in the final-state part alone), 0.09 eV for Cl (3%; 7 molecules; 0.03 eV in the final-state part alone), 0.04 eV for Co (5%; 2 molecules; 0.17 eV in the final-state part alone) and 0.18 eV for Si (7%; 6 molecules; 0.11 eV in the final-state part alone). In tests on Al, Cu or Ru, a line moved by 0.02 eV on average and 0.07 at most with the holes twice as far apart, at the same coverage (6 holes, in PBEsol); by 0.01 eV on average and 0.02 at most with a finer k-mesh (6 holes, in PBEsol); by 0.04 eV on average and 0.14 at most with a cutoff of 600 eV and exact projectors (6 holes, in r²SCAN). At the top of a tall species the holes' distance moved one by 0.11 eV. No thicker slab of a metal was tested. No shift of a surface species from a free molecule was checked against measurements, and such a one also has the error of the face's vacuum level. The lines are for this coverage, and include the field of the species in the other cells. In three PBEsol tests outside metals, a quarter of the coverage moved a line by 0.14 to 0.37 eV, or 14 to 27% of the species' change to the vacuum level. A line also depends on its structure: bonds 0.02 Å shorter moved one molecule's Hf 4f by 0.22 eV.", "substrate": {"about": "Its own lines are of a hole in a supercell of 81 atoms of the bulk crystal, at the slab's calculated lattice. The scales' crystals have lattices of their own, so even a pure metal's line can differ a little from the one that sets its scale.", "binding_energy_eV": {"Co 2p3/2": {"r²SCAN": 778.54, "RPBE": 778.61, "PBEsol": 778.59}, "Si 2p3/2": {"r²SCAN": 99.39, "RPBE": 99.5, "PBEsol": 99.58}}, "clean_face's_work_function_eV": {"r²SCAN": 5.29, "RPBE": 5.06, "PBEsol": 5.2}, "work_function_with_the_species_in_r²SCAN_eV": 5.17}, "lines": [{"line": "P 2p3/2", "atom": "P1", "which_is": "P in PCl3, bonded to 3 Cl, and to Co of the surface", "atoms_like_it_with_itself": 1, "bond_lengths_ang": {"Cl": [2.05, 2.06, 2.06], "surface Co": [2.09]}, "height_over_the_clean_face's_outermost_heavy_atom_ang": 1.9, "binding_energy_eV": {"r²SCAN": 132.28, "RPBE": 132.14, "PBEsol": 132.16}, "shifts": [{"from": "free PCl3's P bonded to 3 Cl", "eV": {"r²SCAN": -2.29, "RPBE": -2.43, "PBEsol": -2.37}, "initial-state_part_in_r²SCAN_eV": 0.97, "final-state_part_in_r²SCAN_eV": -3.26}], "in_r²SCAN": {"bader_charge_without_and_with_the_hole_e": [1.51, 0.56], "species'_gain_of_bader_electrons_with_the_hole": 1.02, "correction_for_the_hole's_images_already_included_eV": 0.0}}, {"line": "Cl 2p3/2", "atom": "Cl2", "which_is": "Cl in PCl3, bonded to P", "atoms_like_it_with_itself": 3, "bond_lengths_ang": {"P": [2.06]}, "height_over_the_clean_face's_outermost_heavy_atom_ang": 2.9, "binding_energy_eV": {"r²SCAN": 199.01, "RPBE": 199.0, "PBEsol": 199.03}, "shifts": [{"from": "free PCl3's Cl bonded to P", "eV": {"r²SCAN": -2.09, "RPBE": -2.24, "PBEsol": -2.15}, "initial-state_part_in_r²SCAN_eV": 0.29, "final-state_part_in_r²SCAN_eV": -2.38}], "in_r²SCAN": {"bader_charge_without_and_with_the_hole_e": [-0.54, 0.02], "species'_gain_of_bader_electrons_with_the_hole": 0.67, "correction_for_the_hole's_images_already_included_eV": -0.03}}, {"line": "Co 2p3/2", "atom": "Co3", "which_is": "surface Co bonded to 7 Si, and to P of the species", "atoms_like_it_with_itself": 1, "bond_lengths_ang": {"Si": "2.29 to 2.63", "species P": [2.09]}, "height_over_the_clean_face's_outermost_heavy_atom_ang": -0.2, "binding_energy_eV": {"r²SCAN": 778.74, "RPBE": 778.77, "PBEsol": 778.76}, "shifts": [{"from": "the substrate's own line", "eV": {"r²SCAN": 0.2, "RPBE": 0.16, "PBEsol": 0.17}, "initial-state_part_in_r²SCAN_eV": 0.38, "final-state_part_in_r²SCAN_eV": -0.18}], "in_r²SCAN": {"bader_charge_without_and_with_the_hole_e": [-0.74, -0.53], "correction_for_the_hole's_images_already_included_eV": 0.0}}], "agreement_of_the_functionals": {"shifts_whose_sign_they_agree_on": 3, "shifts_whose_sign_they_disagree_on": 0, "their_mean_span": "0.11 eV, or 7% of the shifts' mean size"}, "clean_face's_top_atoms'_binding_energies_in_r²SCAN_eV": ["Co bonded to 7 Si, 0.7 Å deep: 778.24"], "structure": {"about": "In Å, with z along the outward normal. The atoms with lines are numbered, and the rest of the species and the slab's nearest atoms follow.", "cell_ang": [[11.259, 0.0, 0.0], [-5.629, 9.75, 0.0], [0.0, 0.0, 21.0]], "atoms": ["P1 0.00 0.00 0.00", "Cl2 1.55 0.90 1.00", "Co3 0.00 0.00 -2.09", "Cl -1.55 0.90 1.00", "Cl 0.00 -1.79 1.00", "Si 0.00 2.27 -1.87", "Si 1.97 -1.14 -1.87", "Si -1.97 -1.14 -1.87", "Si 1.85 1.06 -3.25", "Si -1.84 1.06 -3.25", "Si 0.00 -2.14 -3.25", "Si 0.00 0.00 -4.72"]}, "run_times": ["the ground state of a slab in VASP, in PBEsol and then RPBE and then r²SCAN (85 atoms): 1,522 s on 16 vCPUs (AMD EPYC).", "a core hole of a slab in VASP, in PBEsol and then RPBE and then r²SCAN, 3 runs (85 atoms): 1,220 to 1,762 s each on 16 vCPUs (AMD EPYC, Intel Xeon)."]}